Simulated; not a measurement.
{"series": "Si in place of As at the dislocations of AlAs", "what_changes": "the dislocation", "about": "These values are gathered from the members' own records, and the series may have further members that aren't given here. A pair of members is compared in the methods that have both. The methods disagree on it if two put it in opposite orders, each by more than any stated margin, and it's otherwise too close to tell if one is within that margin. Signs are counted likewise. A percentage is null where the mean size is within the margin. Agreement between methods doesn't show that they're right.", "quantities": [{"quantity": "the binding energy at the best place found, with the Fermi level at mid-gap unless a note says otherwise, in eV (positive for attraction)", "methods_and_checks": ["Plane-wave PAW DFT, on periodic arrays of dislocations 1 to 4 nm apart. r²SCAN relaxed the structures, and the other methods are single points. This kind of calculation missed its small check against measurements. In Si, r²SCAN binds neutral O 44% and neutral B 90% more strongly than measured, and neutral Au 53% more weakly, though measurements average over sites. A weaker check of sites, mostly against images of nitride alloys, passed with 9 of 10: in eight cases in GaN, AlN and diamond (four from one experiment) r²SCAN puts the solute on the observed side of the core, as its size alone would, and in GaN it picks the dislocation that gathers more Al, but not the one that gathers more Mg. Binding energies in other hosts, and the charge levels, are unchecked."], "members": [{"member": "90° Shockley partial (Al core; double period)", "note": "Its charge is +1 at the core and −1 in the perfect crystal. Its record lists doubts."}, {"member": "90° Shockley partial (As core; double period)", "note": "Its charge is −1 at the core and −1 in the perfect crystal. Its record lists doubts.", "r²SCAN": 1.27, "HSE06": 1.26, "dielectric-dependent r²SCAN hybrid": 1.32}, {"member": "30° Shockley partial (Al core)", "note": "Its charge is +1 at the core and −1 in the perfect crystal. Its record lists doubts."}, {"member": "30° Shockley partial (As core)", "note": "Its charge is −1 at the core and −1 in the perfect crystal. Its record lists doubts.", "r²SCAN": 0.9, "HSE06": 0.89, "dielectric-dependent r²SCAN hybrid": 0.94}, {"member": "perfect 60° dislocation (Al core)", "note": "Its charge is −1 at the core and −1 in the perfect crystal. Its record lists doubts.", "r²SCAN": 0.53, "HSE06": 0.54, "dielectric-dependent r²SCAN hybrid": 0.55}, {"member": "perfect 60° dislocation (As core)", "note": "Its charge is +1 at the core and −1 in the perfect crystal. Its record lists doubts.", "r²SCAN": 1.3, "HSE06": 1.48, "dielectric-dependent r²SCAN hybrid": 1.45}]}]}